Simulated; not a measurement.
{"material": "amorphous Y₂O₃", "defect": "Ge in place of Y", "method": "These results are calculated by density functional theory, in the hybrid HSE06 unless a key names another functional. The film is modelled by 6 periodic cells, with no surface, which were chosen from 12 for a low energy and a wide gap. First the learned potential PET-MAD-S 1.6 quenched them from the melt at about 600 K/ps, with springs to keep hot anions from pairing. r²SCAN then aged each by keeping whichever of over 100 local disturbances lowered it, and r²SCAN+rVV10 relaxed it to zero stress. Plain r²SCAN then relaxed its atoms once more. Each site is a random Y atom of a cell. The film only relaxes about the defect, and isn't melted or annealed with it, so an impurity that was there during growth may be bonded otherwise. Our plane-wave PAW DFT code relaxed each charge at fixed volume and spin, first in r²SCAN (500 eV) from distorted starts and from the neighbouring charges' structures, and then in HSE06 (450 eV) from the best of those, at the k-point (¼, ¼, ¼), with Γ too for the band edges. Spin–orbit coupling and zero-point motion are left out. Charged cells have Kumagai and Oba's correction, and vertical levels that of Gake et al., both in our own code, with the film's dielectric constants from perturbation theory in r²SCAN, at Γ in one to three of its cells.", "known_error": "In our tests, mostly on vacancies, H and main-group guests in oxides and nitrides, a site's thermodynamic level in HSE06 moved by 0.05 eV in VASP at the same structures (root mean square), by 0.2 in a cell four times as large, and by 0.2 with 60% more starts, which moved a mean of six sites by 0.1. Most hardly moved, and a few by 1 eV or more. Those starts moved HSE06's vertical levels by 0.4 eV, and formation energies in both HSE06 and r²SCAN by 0.2, apart from two sites in Si₃N₄. Where we compared them, HSE06's gaps of such cells lay from about 1.5 eV under measured ones (SiO₂ and AlN) to about 1 over (Nb₂O₅), so whether a level near an edge is in a real film's gap isn't settled.", "check_against_measurements": "In HSE06, eleven vertical levels in amorphous oxides were 0.9 eV from measured absorption, photoemission and detrapping energies (root mean square), which misses our bar of 0.6, though an absorption also has the attraction that these leave out. The error in a change was 1.2 eV, against 2.1 for predicting none. HSE06's thermodynamic levels in two silicate glasses failed against redox potentials in melts: under 80% of pairs were in order, and changes were worse than predicting none. A melt compensates each charge and these cells don't, and the errors follow the defect's charge, by about 1 eV for each unit.", "definitions": "A level is the Fermi level at which two relaxed charges are equal in energy, whatever barrier lies between them. A vertical level keeps the atoms of its first charge, and has no attraction between electron and hole. Each method's edges are its own highest filled and lowest empty levels of the same cell with nothing added. They can be tail states, and they and the film's own traps can lie on the miscoordinated atoms that a fast quench leaves. U is the level at which a charge gains an electron less that at which it loses one. It is given only at sites where every carrier is on or beside the defect, and the spin on the Ge changes in both steps with no bond between anions made or broken, so its mean needn't be the difference of the mean levels. A carrier counts as spread if under about half of it lies in a sphere of 15 atoms' volume. So small a cell can't hold a shallow, hydrogen-like state. A state with no unpaired electron is spin-restricted. Each method has its own state of each charge, which is the lowest that it found, except that one with a spread carrier has to be 0.7 eV lower to count, and one with a carrier trapped elsewhere 0.5 eV. Charges that weren't tried can be lower, as the film itself can trap further carriers. A bond is any contact within 0.45 Å of the covalent radii's sum that no third atom bridges at over 80°. Formation energies have the Fermi level at the method's own valence edge, and exchange atoms with Ge and hcp Y. They leave out what the glass itself gained, where undoing the defect shows a gain. If the Ge held all the change, its formal valence would be the charge plus 3. An atom's spin or share is that in its Voronoi cell.", "charges_tried": ["+1", "0", "−1"], "site": "2 of 6", "place_angstrom": [4.6, 6.49, 3.45], "bonds_of_the_Y_that_was_there_in_r2scan": "O at 2.14, O at 2.17, O at 2.24, O at 2.32, O at 2.35, O at 2.44 Å", "the_host_cells_atoms_by_number_of_bonds_in_r2scan": {"O": {"3": 4, "4": 47, "5": 11, "6": 1}, "Y": {"5": 3, "6": 27, "7": 12}}, "structure_before_relaxing_made_from_the_r2scan_host": {"lattice_angstrom": [[11.455, 0.092, 0.089], [0.092, 11.572, -0.126], [0.09, -0.124, 11.455]], "positions_angstrom": {"O1": [4.15, 7.59, 1.45], "O2": [3.32, 0.15, 6.39], "O3": [8.5, 4.75, 6.51], "O4": [3.83, 10.41, 1.2], "O5": [8.92, -0.12, 9.25], "O6": [6.04, 8.79, 7.03], "O7": [9.26, 0.54, 0.74], "O8": [3.21, 8.21, 4.24], "O9": [7.37, 13.41, 3.68], "O10": [1.26, 9.61, 11.35], "O11": [6.5, 11.57, 6.21], "O12": [5.16, 11.05, 3.72], "O13": [8.3, 5.73, 9.24], "O14": [3.01, 2.7, 5.67], "O15": [9.29, 10.28, 6.3], "O16": [1.17, 6.9, 1.52], "O17": [6.45, 7.54, 3.89], "O18": [9.6, 9.3, 11.13], "O19": [0.4, 8.62, 5.49], "O20": [8.01, 2.88, 9.54], "O21": [9.29, 7.41, 6.0], "O22": [3.98, 9.68, 9.86], "O23": [5.86, 2.96, 6.08], "O24": [5.26, 3.22, 8.71], "O25": [3.63, 4.9, 2.21], "O26": [6.92, 2.19, 1.05], "O27": [11.32, 3.53, 6.54], "O28": [2.97, 9.13, 7.36], "O29": [8.6, 8.38, 8.49], "O30": [8.04, 9.95, 3.77], "O31": [5.69, 5.8, 7.68], "O32": [11.65, 6.33, 7.05], "O33": [6.07, 7.44, 9.97], "O34": [3.59, 5.32, 4.93], "O35": [9.76, 6.69, 3.42], "O36": [2.46, 3.6, 8.33], "O37": [0.7, 0.8, 0.2], "O38": [7.3, 8.3, 1.05], "O39": [4.67, 4.47, 11.12], "O40": [4.44, 2.32, 3.11], "O41": [-0.59, 4.27, 9.55], "O42": [10.25, 3.59, 0.99], "O43": [6.17, 0.18, 9.04], "O44": [7.22, 5.12, 11.94], "O45": [0.8, 5.19, 4.1], "O46": [1.7, 10.59, 3.31], "O47": [2.89, 6.92, 9.91], "O48": [2.9, 0.8, 9.14], "O49": [0.15, 7.43, 9.55], "O50": [6.61, 10.89, 0.46], "O51": [6.46, 4.93, 3.2], "O52": [9.55, 3.8, 3.85], "O53": [9.9, 0.8, 3.59], "O54": [0.5, 0.48, 5.97], "O55": [8.9, 1.73, 6.65], "O56": [0.16, 10.06, 8.44], "O57": [1.88, 4.11, 11.0], "O58": [9.65, 6.49, 0.62], "O59": [10.59, 9.57, 2.28], "O60": [4.03, 1.57, 0.29], "O61": [0.95, 2.18, 3.07], "O62": [2.92, 6.2, 7.37], "O63": [-0.2, 1.56, 8.88], "Y64": [9.75, 3.48, 7.99], "Y65": [6.03, 9.42, 4.78], "Y66": [7.4, 3.78, 4.8], "Y67": [0.33, 2.67, 10.79], "Y68": [7.76, 6.56, 2.3], "Y69": [6.23, 4.97, 9.73], "Y70": [1.9, -1.37, 5.56], "Y71": [1.86, 8.81, 9.34], "Y72": [5.47, 3.79, 1.54], "Y73": [1.27, 5.49, 8.82], "Y74": [7.63, 10.21, 7.83], "Y75": [5.14, 0.53, 1.92], "Y76": [10.67, 8.26, 7.6], "Y77": [8.28, 7.58, 10.51], "Y78": [7.5, 0.82, 10.76], "Y79": [4.35, 10.89, 8.0], "Y80": [6.79, 1.95, 7.79], "Y81": [10.51, 11.75, 7.42], "Y82": [4.1, 4.32, 6.89], "Y83": [-0.35, 5.28, 2.22], "Y84": [9.95, 8.81, 4.38], "Y85": [8.99, 4.65, -0.48], "Y86": [1.83, 1.78, 7.3], "Y87": [1.93, 6.74, 5.53], "Y88": [11.24, 8.05, 11.92], "Y89": [11.06, 2.31, 4.8], "Y90": [4.47, 7.55, 8.27], "Y91": [2.95, 5.94, 0.39], "Y92": [11.67, 0.2, 2.39], "Y93": [2.51, 8.91, 2.22], "Y94": [10.78, 11.05, 10.46], "Y95": [3.64, 2.83, 10.08], "Y96": [8.29, 11.86, 4.87], "Y97": [7.64, 6.74, 7.28], "Y98": [2.63, 3.6, 3.69], "Y99": [5.28, 8.99, 0.15], "Y100": [8.83, 2.24, 2.2], "Y101": [10.34, 5.51, 5.44], "Y102": [4.73, 1.3, 5.06], "Y103": [2.81, -0.21, 11.18], "Y104": [8.48, 10.14, 1.53], "Ge105": [4.6, 6.49, 3.45]}}, "gap_in_hse06_ev": 5.22, "gap_in_r2scan_ev": 4.22, "levels": [{"charges": "+1/0", "above_valence_edge_in_hse06_ev": 4.08, "below_conduction_edge_in_hse06_ev": 1.14, "above_valence_edge_in_r2scan_ev": 3.23}, {"charges": "0/−1", "above_valence_edge_in_hse06_ev": 2.04, "below_conduction_edge_in_hse06_ev": 3.18, "above_valence_edge_in_r2scan_ev": 1.35}, {"charges": "+1/−1", "above_valence_edge_in_hse06_ev": 3.06, "below_conduction_edge_in_hse06_ev": 2.16, "above_valence_edge_in_r2scan_ev": 2.29}], "vertical_levels": [{"from_charge": "0", "to_charge": "+1", "above_valence_edge_in_hse06_ev": 0.64, "below_conduction_edge_in_hse06_ev": 4.58}, {"from_charge": "0", "to_charge": "−1", "above_valence_edge_in_hse06_ev": 3.62, "below_conduction_edge_in_hse06_ev": 1.6}, {"from_charge": "−1", "to_charge": "0", "above_valence_edge_in_hse06_ev": 0.79, "below_conduction_edge_in_hse06_ev": 4.43}], "u_by_charge_in_hse06_ev": {"0": -2.04}, "states_in_hse06": [{"charge": "+1", "unpaired_electrons": 0, "lowest_of_the_charges_tried_at_fermi_levels": "below 3.06 eV", "formation_energy_in_r2scan_ev": 3.02, "correction_included_in_hse06_ev": 0.06, "bonds_of_the_added_Ge": "O at 1.72, O at 1.74, O at 1.78, O at 1.80 Å", "other_minima": [{"uncorrected_energy_over_this_in_hse06_ev": 0.12, "unpaired_electrons": 0}, {"uncorrected_energy_over_this_in_hse06_ev": 0.29, "unpaired_electrons": 0}], "unpaired_electrons_tried_in_either_method": [0], "starts": {"HSE06": 3, "r²SCAN": 13}, "largest_force_ev_per_angstrom": 0.016, "relaxed_positions_of_atoms_that_moved_over_0.15_angstrom": {"O1": [4.04, 7.84, 1.09], "O2": [3.21, 0.3, 6.5], "O4": [3.86, 10.6, 1.38], "O5": [8.78, -0.17, 9.16], "O6": [6.19, 8.42, 6.65], "O8": [3.33, 8.56, 4.43], "O10": [1.14, 9.77, 11.37], "O11": [6.41, 11.55, 6.4], "O12": [5.45, 11.12, 3.87], "O13": [8.17, 5.87, 9.37], "O15": [9.17, 10.22, 6.17], "O17": [5.87, 7.26, 3.46], "O21": [9.41, 7.28, 5.99], "O22": [3.75, 10.0, 10.06], "O24": [5.21, 3.05, 8.7], "O25": [3.89, 5.14, 2.33], "O28": [3.11, 9.24, 7.49], "O29": [8.74, 8.35, 8.35], "O30": [7.9, 9.58, 3.69], "O31": [5.74, 5.73, 7.89], "O32": [11.8, 6.3, 6.98], "O33": [6.25, 8.49, 9.54], "O34": [3.96, 5.44, 4.94], "O37": [0.59, 0.91, 0.28], "O43": [6.07, 0.14, 9.16], "O44": [7.28, 4.96, 12.07], "O45": [0.93, 5.27, 4.05], "O47": [3.01, 6.99, 9.81], "O48": [2.69, 0.98, 9.32], "O51": [6.44, 4.76, 3.37], "O53": [9.76, 0.63, 3.54], "O55": [8.8, 1.71, 6.5], "O60": [4.09, 1.77, 0.4], "O62": [3.01, 6.22, 7.25], "O63": [-0.36, 1.53, 8.88], "Y64": [9.79, 3.32, 8.01], "Y65": [5.61, 9.09, 4.62], "Y66": [7.56, 3.54, 4.93], "Y69": [6.37, 4.61, 9.69], "Y74": [7.39, 10.0, 7.89], "Y75": [5.24, 0.6, 2.05], "Y77": [8.24, 7.82, 10.39], "Y79": [4.18, 11.13, 8.22], "Y80": [6.8, 1.78, 7.8], "Y81": [10.34, 11.62, 7.35], "Y85": [9.1, 4.83, -0.48], "Y86": [1.68, 1.89, 7.29], "Y89": [10.91, 2.1, 4.82], "Y91": [3.03, 6.1, 0.35], "Y92": [11.54, 0.03, 2.37], "Y93": [2.67, 8.95, 2.33], "Y96": [7.96, 11.57, 4.76], "Y99": [5.23, 9.27, 0.04], "Y103": [2.73, -0.01, 11.42], "Ge105": [4.97, 5.78, 3.58]}}, {"charge": "0", "unpaired_electrons": 1, "carriers": "on or beside the defect", "formation_energy_in_r2scan_ev": 6.24, "bonds_of_the_added_Ge": "O at 1.77, O at 1.79, O at 1.84 Å", "atoms_with_most_spin": [{"atom": "Ge105", "spin": 0.45}, {"atom": "O25", "spin": 0.2, "from_the_added_atom_angstrom": 2.5, "bonds": "Y at 2.25, Y at 2.26, Y at 2.30 Å"}, {"atom": "O34", "spin": 0.13, "from_the_added_atom_angstrom": 1.8, "bonds": "Ge at 1.79, Y at 2.32, Y at 2.41, Y at 2.47 Å"}], "other_minima": [{"uncorrected_energy_over_this_in_hse06_ev": 0.2, "unpaired_electrons": 1}], "unpaired_electrons_tried_in_either_method": [1], "starts": {"HSE06": 2, "r²SCAN": 25}, "largest_force_ev_per_angstrom": 0.017, "relaxed_positions_of_atoms_that_moved_over_0.15_angstrom": {"O1": [4.0, 7.83, 0.95], "O2": [3.26, 0.36, 6.4], "O3": [8.72, 4.62, 6.65], "O4": [3.84, 10.57, 1.28], "O5": [8.76, -0.17, 9.13], "O6": [6.16, 8.46, 6.63], "O8": [3.34, 8.61, 4.34], "O10": [1.15, 9.73, 11.3], "O11": [6.44, 11.5, 6.37], "O12": [5.45, 11.15, 3.78], "O13": [8.23, 5.84, 9.34], "O14": [3.14, 3.0, 5.59], "O15": [9.23, 10.2, 6.14], "O17": [6.06, 7.34, 3.46], "O21": [9.44, 7.22, 5.99], "O22": [3.73, 9.96, 9.96], "O23": [5.97, 2.78, 6.18], "O24": [5.31, 3.03, 8.74], "O25": [3.66, 4.97, 2.36], "O27": [11.43, 3.4, 6.52], "O28": [3.03, 9.27, 7.4], "O29": [8.72, 8.31, 8.28], "O30": [7.92, 9.65, 3.68], "O31": [5.72, 5.79, 8.23], "O32": [11.95, 6.35, 6.99], "O33": [6.29, 8.58, 9.49], "O34": [6.18, 5.47, 5.61], "O36": [2.6, 3.78, 8.24], "O37": [0.58, 0.87, 0.28], "O38": [7.23, 8.3, 0.86], "O43": [6.04, 0.13, 9.15], "O44": [7.32, 4.96, 11.97], "O45": [0.95, 5.28, 4.06], "O47": [2.93, 6.9, 9.6], "O48": [2.7, 1.0, 9.21], "O51": [6.59, 4.78, 3.15], "O53": [9.74, 0.68, 3.54], "O55": [8.92, 1.65, 6.52], "O60": [3.97, 1.72, 0.35], "O61": [0.87, 2.08, 3.18], "O62": [3.46, 6.27, 6.64], "O63": [-0.4, 1.47, 8.98], "Y64": [9.83, 3.24, 8.04], "Y65": [5.65, 9.15, 4.59], "Y66": [7.54, 3.7, 4.97], "Y68": [7.74, 6.57, 2.09], "Y69": [6.43, 4.58, 9.83], "Y74": [7.38, 9.97, 7.87], "Y77": [8.24, 7.81, 10.31], "Y79": [4.17, 11.13, 8.14], "Y80": [6.88, 1.71, 7.82], "Y81": [10.4, 11.59, 7.34], "Y82": [4.47, 4.33, 6.98], "Y85": [9.16, 4.86, -0.51], "Y86": [1.82, 2.01, 7.16], "Y87": [1.98, 6.92, 5.32], "Y89": [10.87, 2.11, 4.84], "Y90": [4.53, 7.59, 8.05], "Y92": [11.51, 0.07, 2.37], "Y93": [2.68, 8.95, 2.26], "Y96": [8.02, 11.62, 4.76], "Y97": [7.65, 6.56, 7.19], "Y98": [2.52, 3.47, 3.58], "Y99": [5.24, 9.27, -0.04], "Y101": [10.51, 5.38, 5.5], "Y103": [2.7, -0.06, 11.31], "Ge105": [5.37, 5.82, 4.05]}}, {"charge": "−1", "unpaired_electrons": 0, "carriers": "on or beside the defect", "lowest_of_the_charges_tried_at_fermi_levels": "above 3.06 eV", "formation_energy_in_r2scan_ev": 7.59, "correction_included_in_hse06_ev": 0.14, "bonds_of_the_added_Ge": "O at 1.82, O at 1.83, O at 1.94 Å", "unpaired_electrons_tried_in_either_method": [0, 2], "starts": {"HSE06": 2, "r²SCAN": 47}, "largest_force_ev_per_angstrom": 0.014, "relaxed_positions_of_atoms_that_moved_over_0.15_angstrom": {"O1": [4.04, 7.78, 1.03], "O2": [3.28, 0.33, 6.39], "O3": [8.75, 4.62, 6.67], "O4": [3.83, 10.55, 1.29], "O5": [8.76, -0.15, 9.14], "O6": [6.14, 8.5, 6.7], "O8": [3.36, 8.62, 4.38], "O10": [1.13, 9.75, 11.27], "O11": [6.46, 11.51, 6.38], "O12": [5.47, 11.16, 3.78], "O13": [8.25, 5.84, 9.36], "O14": [3.17, 2.98, 5.62], "O15": [9.24, 10.21, 6.16], "O17": [6.16, 7.36, 3.6], "O21": [9.44, 7.24, 6.0], "O22": [3.75, 9.93, 9.97], "O23": [6.0, 2.79, 6.19], "O24": [5.34, 3.03, 8.74], "O25": [3.32, 4.67, 2.04], "O27": [11.45, 3.4, 6.53], "O28": [3.02, 9.27, 7.41], "O29": [8.72, 8.32, 8.32], "O30": [7.95, 9.69, 3.7], "O31": [5.73, 5.81, 8.28], "O32": [11.93, 6.34, 6.99], "O33": [6.3, 8.58, 9.55], "O34": [6.27, 5.51, 5.69], "O36": [2.64, 3.75, 8.23], "O37": [0.59, 0.89, 0.29], "O38": [7.24, 8.3, 0.91], "O43": [6.05, 0.13, 9.16], "O44": [7.35, 4.97, 11.99], "O45": [0.95, 5.29, 4.09], "O47": [2.93, 6.92, 9.65], "O48": [2.72, 0.98, 9.21], "O53": [9.73, 0.69, 3.53], "O55": [8.94, 1.64, 6.53], "O57": [1.87, 4.19, 10.83], "O61": [0.85, 2.04, 3.22], "O62": [3.37, 6.26, 6.83], "O63": [-0.4, 1.47, 9.01], "Y64": [9.84, 3.25, 8.05], "Y65": [5.67, 9.16, 4.64], "Y66": [7.52, 3.76, 4.97], "Y69": [6.47, 4.56, 9.86], "Y72": [5.31, 3.79, 1.59], "Y74": [7.4, 9.97, 7.9], "Y77": [8.24, 7.81, 10.35], "Y79": [4.18, 11.11, 8.14], "Y80": [6.9, 1.72, 7.83], "Y81": [10.4, 11.59, 7.35], "Y82": [4.5, 4.35, 6.99], "Y85": [9.2, 4.9, -0.48], "Y86": [1.85, 2.01, 7.14], "Y87": [2.03, 6.89, 5.36], "Y89": [10.84, 2.12, 4.87], "Y90": [4.54, 7.6, 8.13], "Y92": [11.53, 0.09, 2.4], "Y93": [2.69, 8.91, 2.29], "Y96": [8.03, 11.64, 4.77], "Y97": [7.65, 6.55, 7.21], "Y98": [2.49, 3.45, 3.58], "Y99": [5.25, 9.24, 0.02], "Y101": [10.51, 5.4, 5.5], "Y103": [2.7, -0.07, 11.31], "Ge105": [5.27, 5.88, 4.2]}}]}